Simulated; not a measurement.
{"formula": "C13H14FIN2", "space_group": "P-1", "property": "refractive index and optical absorption", "method": {"name": "r²SCAN+rVV10 by independent particles, moved to HSE06's gap, without excitons, local fields, phonons or spin–orbit coupling", "program": "dft", "known_error": "In our tests on three crystals of molecules or rare-gas atoms the refractive index was 6 to 9% too high, partly because their relaxed cells are denser than the measured ones."}, "notes": ["Local fields, which are strong in a molecule or a molecular ion, would lower the index most along its bonds, and can halve the birefringence. If p, d or f levels of I form a band edge, spin–orbit coupling mixes them, which can brighten a weak or forbidden transition, though not one that parity forbids, and can shrink the spread between polarisations.", "The onsets rest on HSE06's gap, which is too narrow in such crystals, and leave out excitons, which lower a real edge and so take back much of that error, or reverse it. In our two tests, that gap lay 0.3 and 0.4 eV above the measured edge of absorption.", "Coordinates of k are in the reciprocal axes of the conventional cell.", "The remaining notes are on the crystal's structure and ground state.", "In a crystal of molecules, the gap in r²SCAN+rVV10 was typically 35 to 45% narrower than by G₀W₀ in our tests."], "values": {"refractive_index_at_long_wavelengths": 1.8, "electronic_permittivity": 3.23, "refractive_index_at_589_nm": 1.85, "refractive_index_at_589_nm_by_polarisation": {"at 34° from b": 1.64, "at 56° from b": 1.8, "at 30° from a": 2.07}, "birefringence_at_long_wavelengths": 0.379, "birefringence_at_589_nm": 0.431, "abbe_number": 22, "onset_of_direct_absorption_at_1_per_μm_eV": 4.2, "onset_above_band_gap_eV": 0.04, "onset_of_direct_absorption_at_10_per_μm_eV": 4.75, "direct_absorption_at_589_nm_per_μm": 0, "efficiency_of_an_ideal_solar_cell_0.5_μm_thick_by_direct_absorption_percent": 0.0}, "structure": {"cell": {"a": 7.305, "b": 9.159, "c": 9.814, "alpha": 75.15, "beta": 85.22, "gamma": 79.27}, "sites": [["C", "2i", 0.0076, 0.1243, 0.3031], ["C", "2i", 0.0396, 0.1782, 0.9062], ["C", "2i", 0.0263, 0.696, 0.3802], ["C", "2i", 0.043, 0.603, 0.7888], ["C", "2i", 0.0811, 0.2559, 0.2285], ["C", "2i", 0.1392, 0.775, 0.1427], ["C", "2i", 0.1553, 0.2571, 0.666], ["C", "2i", 0.1885, 0.195, 0.8087], ["C", "2i", 0.1761, 0.7117, 0.2834], ["C", "2i", 0.1758, 0.8599, 0.6474], ["C", "2i", 0.2243, 0.6016, 0.736], ["C", "2i", 0.3333, 0.3857, 0.1094], ["C", "2i", 0.384, 0.1007, 0.2035], ["H", "2i", -0.0013, 0.4956, 0.8416], ["H", "2i", 0.0604, 0.1301, 1.0178], ["H", "2i", 0.0525, 0.6469, 0.491], ["H", "2i", 0.0917, 0.011, 0.3232], ["H", "2i", 0.2319, 0.9609, 0.5889], ["H", "2i", 0.2457, 0.4585, 0.0245], ["H", "2i", 0.3299, 0.1594, 0.845], ["H", "2i", 0.3183, 0.6762, 0.3174], ["H", "2i", 0.3198, 0.493, 0.7496], ["H", "2i", 0.3371, 0.0192, 0.1551], ["H", "2i", 0.3437, 0.4517, 0.1863], ["H", "2i", 0.3948, 0.0491, 0.3168], ["H", "2i", 0.4719, 0.3543, 0.065], ["H", "2i", 0.5221, 0.1185, 0.1602], ["N", "2i", 0.2588, 0.2469, 0.175], ["N", "2i", 0.294, 0.7263, 0.6659], ["I", "2i", 0.3823, 0.277, 0.5177], ["F", "2i", 0.2851, 0.7919, 0.0483]], "relaxed_in": "r²SCAN+rVV10", "starting_structure": "a measured one from the Crystallography Open Database"}, "ground_state": {"method": "r²SCAN+rVV10", "program": "dft", "energy_above_hull_meV_per_atom": 258, "magnetic_order": "none"}, "notes_on_the_results": {"notes": ["Every transition is moved up by 0.83 eV, which makes the least direct gap 4.19 eV, as in HSE06. The band gap in HSE06 is 4.16 eV, and without phonons nothing is absorbed between the two.", "The transition across r²SCAN+rVV10's least direct gap, at a point near k = (0.43, 0.21, 0.3), is weak: its Kane energy 2|p|²/m is 0.02 eV, as a mean over polarisations. The first transition at that point whose mean Kane energy is 1 eV or more lies 0.85 eV higher.", "Some polarisation reaches 1 per μm at 4.19 eV, and each has done so by 4.54 eV. But they don't all reach it at once until 4.73 eV.", "Up to 11 eV, the mean ε₂, smoothed by 0.1 eV, has peaks of 4.3 at 5.1 eV, 6.5 at 6.4 eV and 2.3 at 8.9 eV."]}, "run_times": {"this_property": ["HSE06 single point with band energies (62 atoms, 12 k-points, bands at 9 k-points): 48 s on 32 vCPUs (Intel Xeon).", "r²SCAN+rVV10 single point with independent-particle optics (62 atoms, 36 k-points, 251 bands, k·p interpolation between the k-points): 65 s on 16 vCPUs (Intel Xeon).", "r²SCAN+rVV10 single point with independent-particle optics (62 atoms, 36 k-points, 1 k-point for the optics, 87 empty bands): 43 s on 16 vCPUs (Intel Xeon).", "Together these used 54 vCPU-minutes."]}}